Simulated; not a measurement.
{"formula": "HfNiC", "space_group": "P-62m", "property": "optical response and colour of a metal", "method": {"name": "r²SCAN", "program": "dft", "known_error": "In our tests on 21 metals, its reflectance near 633 nm missed the measured one by 4 percentage points in the median, but by 19 to 28 in copper, TiN and AuAl₂, and in an earlier test by 38 in VN."}, "notes": ["The spectrum is that of independent particles, without local fields or spin–orbit coupling. The free electrons' damping isn't calculated, but taken as 0.1 eV. The transitions between bands are smeared by 0.1 eV, and their lifetimes, which would smooth peaks and dips, are left out.", "A reflectance is a flat surface's at normal incidence, and the colour is that of its mirror reflection in daylight. They and ε are means over polarisations. The film is free-standing and has that mean ε, and the sunlight is AM1.5G. The sphere is far smaller than the wavelength, and a value for a range is a mean over photon energy. The dip is the lowest clear local minimum from 390 to 750 nm, and its place is only rough.", "The lowest plasmon is taken as the first energy at which ε₁ rises through zero with an ε₂ under 2, or under 5 if that zero is sharp. The strongest peak of energy loss can lie far higher. Over 8 eV ε₁ often grazes zero, so the plasmon can be many eV wide, and another zero could have counted. Its energy hasn't been tested against measurement."], "values": {"unscreened_plasma_energy_of_free_electrons_eV": 1.69, "least_unscreened_plasma_energy_over_polarisations_eV": 1.34, "polarisation_of_plasmon_and_onset": "along c", "lowest_plasmon_eV": 19.23, "interband_onset_eV": null, "reflectance_percent": {"450 nm": 40, "550 nm": 46, "633 nm": 42, "650 nm": 43}, "permittivity_at_633_nm": {"ε1": 8.2, "ε2": 14}, "dip_in_reflectance": {"wavelength_nm": 460, "reflectance_percent": 40}, "interband_ε2": {"0.5 eV": 53, "0.75 eV": 27, "1 eV": 22, "1.25 eV": 24, "1.5 eV": 23, "2 eV": 13, "3 eV": 14, "5 eV": 9.8}, "colour_CIELAB": {"L*": 72, "a*": -4, "b*": 4, "C*": 6}, "sunlight_absorbed_by_an_opaque_piece_percent": 52, "daylight_through_a_10_nm_film_percent": 28, "width_of_hyperbolic_range_eV": 0.0, "absorption_of_a_small_sphere_in_water_um2_per_um3": {"400 to 700 nm": 11, "700 to 1350 nm": 5.1}, "mean_interband_ε2_from_800_to_2500_nm": 28}, "structure": {"cell": {"a": 5.928, "c": 3.287}, "sites": [["Hf", "3f", 0.4015, 0, 0], ["Ni", "3g", 0.748, 0, 0.5], ["C", "1a", 0, 0, 0], ["C", "2d", "1/3", "2/3", 0.5]], "relaxed_in": "r²SCAN", "starting_structure": "a guess, made by putting other elements into a known structure and scaling its cell"}, "ground_state": {"method": "r²SCAN", "program": "dft", "energy_above_hull_meV_per_atom": 362, "magnetic_order": "none"}, "notes_on_the_results": {"notes": ["The free electrons' plasma energy is 1.69 eV (1.3 across c and 2.2 along c). The plasmon is given for light polarised along c, where the crystal conducts best. That polarisation's ε₁ first rises through zero at 0.22 eV, but with an ε₂ of 84 that is too damped to count as a plasmon. The lowest zero that is sharp, or has little loss, is the plasmon at 19.23 eV.", "Up to 8 eV, the mean ε₂ of the transitions between bands has a local peak of 16 at 3.2 eV. For light polarised along c, the ε₂ of the transitions between bands is already over 1 at 0.3 eV, the lowest energy that is looked at, so no onset is given. A clear window, in which it stays under 1 just above the plasmon, is looked for only where the plasmon lies under 5 eV.", "At 633 nm, depending on the polarisation, it reflects 41% across c and 45% along c, a contrast of 4 points.", "The absorption of a small sphere of it in water has no strong, clear peak between 0.5 and 5 eV, but rises to 41 μm² per μm³ by 5 eV. The sphere's plasmon needs ε₁ near −3.5 and a small ε₂.", "From 6.24 eV to 6.66 eV, ε₁ is negative for one polarisation and positive for another, and that is the widest of several such stretches. But to count as hyperbolic it has to be larger in size than ε₂ in both, and no such range is 0.05 eV wide. Within that stretch it comes nearest at 6.33 eV, where ε is −1.6 + 10i across c and 1.6 + 10i along c."]}, "run_times": {"this_property": ["r²SCAN single point with independent-particle optics (9 atoms, 832 k-points, 137 bands, k·p interpolation between the k-points): 1.7 min on 4 vCPUs (AMD EPYC)."]}}